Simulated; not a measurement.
{"formula": "Sr3Fe3TaSi2O14", "space_group": "P321", "property": "infrared spectrum", "method": {"name": "r²SCAN+U (U = 2.5 eV on Fe), from the harmonic vibrations at Γ and the Born charges, with those charges from Berry phases, and with the electronic permittivity in HSE06", "program": "dft", "known_error": "In our tests of r²SCAN on 200 measured infrared and Raman lines of 41 crystals, half of the frequencies were within 1.6% and nine in ten within 7%, soft ones worst, but no intensity was compared with a measurement; none of those tests was on a magnet."}, "notes": ["By symmetry, the optical modes are 10A1, seen in Raman spectra alone; 12A2, seen in infrared spectra alone; and 22E, seen in both Raman and infrared spectra.", "The magnetic order has less symmetry than the atoms, and the modes are averaged over its domains, so any splitting that it causes is left out.", "The lines are at their harmonic, transverse frequencies. Stability away from Γ wasn't calculated. Intensities are areas, averaged over directions and for a mole of the formula as it's written. A relative one has the largest as 100, and is null where symmetry forbids the line. Brackets give the direction of the field that is absorbed. Only the main shares of the kinetic energy are given. A line with no motion named may still stretch bonds.", "The values leave out spin–orbit coupling.", "The remaining notes are on the crystal's structure and ground state.", "In our tests on oxides, the gap in r²SCAN with a U missed measured ones by 0.5 eV on average, and was about as often too wide as too narrow.", "r²SCAN+U can choose the wrong magnetic order, or give one to a crystal that really has none."], "caution": "Some of these results are doubtful; see the notes after them.", "values": {"infrared_active_lines": 34, "strongest_line_cm-1": 546, "its_intensity_km_per_mol": 2989, "total_intensity_km_per_mol": 19297, "highest_polar_longitudinal_frequency_cm-1": 1016, "lines": [{"frequency_cm-1": 48, "symmetry": "A2 (∥ c)", "relative_intensity": 11, "raman_active": false, "kinetic_energy": "O 71%, Sr 24%"}, {"frequency_cm-1": 73, "symmetry": "A2 (∥ c)", "relative_intensity": 0, "raman_active": false, "kinetic_energy": "O 64%, Ta 16%"}, {"frequency_cm-1": 83, "symmetry": "E (⊥ c)", "relative_intensity": 6, "raman_active": true, "kinetic_energy": "Sr 62%, O 18%"}, {"frequency_cm-1": 94, "symmetry": "E (⊥ c)", "relative_intensity": 0, "raman_active": true, "kinetic_energy": "Fe 40%, O 26%, Ta 15%"}, {"frequency_cm-1": 115, "symmetry": "E (⊥ c)", "relative_intensity": 3, "raman_active": true, "kinetic_energy": "Sr 69%, O 18%"}, {"frequency_cm-1": 124, "symmetry": "A1", "relative_intensity": null, "raman_active": true, "kinetic_energy": "Sr 75%"}, {"frequency_cm-1": 124, "symmetry": "A2 (∥ c)", "relative_intensity": 2, "raman_active": false, "kinetic_energy": "Sr 71%"}, {"frequency_cm-1": 132, "symmetry": "E (⊥ c)", "relative_intensity": 0, "raman_active": true, "kinetic_energy": "O 33%, Fe 26%, Sr 22%"}, {"frequency_cm-1": 139, "symmetry": "A2 (∥ c)", "relative_intensity": 6, "raman_active": false, "kinetic_energy": "Sr 36%, O 27%, Ta 23%"}, {"frequency_cm-1": 149, "symmetry": "E (⊥ c)", "relative_intensity": 9, "raman_active": true, "kinetic_energy": "Sr 51%, O 32%"}, {"frequency_cm-1": 179, "symmetry": "E (⊥ c)", "relative_intensity": 27, "raman_active": true, "kinetic_energy": "O 65%"}, {"frequency_cm-1": 184, "symmetry": "A1", "relative_intensity": null, "raman_active": true, "kinetic_energy": "O 54%, Sr 18%, Fe 17%"}, {"frequency_cm-1": 188, "symmetry": "E (⊥ c)", "relative_intensity": 5, "raman_active": true, "kinetic_energy": "O 52%, Sr 29%"}, {"frequency_cm-1": 191, "symmetry": "A1", "relative_intensity": null, "raman_active": true, "kinetic_energy": "O 68%, Fe 20%"}, {"frequency_cm-1": 231, "symmetry": "A1", "relative_intensity": null, "raman_active": true, "kinetic_energy": "O 85%"}, {"frequency_cm-1": 233, "symmetry": "E (⊥ c)", "relative_intensity": 3, "raman_active": true, "kinetic_energy": "Fe 61%, O 34%"}, {"frequency_cm-1": 243, "symmetry": "A2 (∥ c)", "relative_intensity": 10, "raman_active": false, "kinetic_energy": "Fe 57%, O 21%"}, {"frequency_cm-1": 250, "symmetry": "A2 (∥ c)", "relative_intensity": 24, "raman_active": false, "kinetic_energy": "O 61%, Sr 23%"}, {"frequency_cm-1": 252, "symmetry": "E (⊥ c)", "relative_intensity": 2, "raman_active": true, "kinetic_energy": "O 69%, Fe 28%"}, {"frequency_cm-1": 275, "symmetry": "E (⊥ c)", "relative_intensity": 8, "raman_active": true, "kinetic_energy": "O 81%"}, {"frequency_cm-1": 281, "symmetry": "A2 (∥ c)", "relative_intensity": 6, "raman_active": false, "kinetic_energy": "Fe 44%, O 26%, Ta 20%"}, {"frequency_cm-1": 298, "symmetry": "E (⊥ c)", "relative_intensity": 4, "raman_active": true, "kinetic_energy": "O 79%, Fe 16%"}, {"frequency_cm-1": 323, "symmetry": "E (⊥ c)", "relative_intensity": 6, "raman_active": true, "kinetic_energy": "O 82%"}, {"frequency_cm-1": 345, "symmetry": "A1", "relative_intensity": null, "raman_active": true, "kinetic_energy": "O 54%, Fe 42%"}, {"frequency_cm-1": 425, "symmetry": "E (⊥ c)", "relative_intensity": 87, "raman_active": true, "kinetic_energy": "O 85%", "motion": "bends SiO₄ groups"}, {"frequency_cm-1": 442, "symmetry": "E (⊥ c)", "relative_intensity": 0, "raman_active": true, "kinetic_energy": "O 91%", "motion": "bends SiO₄ groups"}, {"frequency_cm-1": 471, "symmetry": "E (⊥ c)", "relative_intensity": 5, "raman_active": true, "kinetic_energy": "O 91%"}, {"frequency_cm-1": 509, "symmetry": "A2 (∥ c)", "relative_intensity": 25, "raman_active": false, "kinetic_energy": "O 93%", "motion": "stretches Ta–O"}, {"frequency_cm-1": 511, "symmetry": "E (⊥ c)", "relative_intensity": 43, "raman_active": true, "kinetic_energy": "O 79%"}, {"frequency_cm-1": 538, "symmetry": "E (⊥ c)", "relative_intensity": 0, "raman_active": true, "kinetic_energy": "O 59%, Si 29%", "motion": "bends SiO₄ groups"}, {"frequency_cm-1": 546, "symmetry": "A2 (∥ c)", "relative_intensity": 100, "raman_active": false, "kinetic_energy": "O 71%, Fe 29%", "motion": "stretches Fe–O"}, {"frequency_cm-1": 554, "symmetry": "A1", "relative_intensity": null, "raman_active": true, "kinetic_energy": "O 96%"}, {"frequency_cm-1": 583, "symmetry": "E (⊥ c)", "relative_intensity": 2, "raman_active": true, "kinetic_energy": "O 73%"}, {"frequency_cm-1": 588, "symmetry": "A2 (∥ c)", "relative_intensity": 17, "raman_active": false, "kinetic_energy": "O 77%, Si 16%", "motion": "bends SiO₄ groups"}, {"frequency_cm-1": 592, "symmetry": "A1", "relative_intensity": null, "raman_active": true, "kinetic_energy": "O 80%, Si 17%", "motion": "bends SiO₄ groups"}, {"frequency_cm-1": 622, "symmetry": "E (⊥ c)", "relative_intensity": 56, "raman_active": true, "kinetic_energy": "O 90%", "motion": "stretches Fe–O and Ta–O"}, {"frequency_cm-1": 652, "symmetry": "E (⊥ c)", "relative_intensity": 2, "raman_active": true, "kinetic_energy": "O 89%", "motion": "stretches Fe–O"}, {"frequency_cm-1": 789, "symmetry": "A1", "relative_intensity": null, "raman_active": true, "kinetic_energy": "O 98%", "motion": "stretches Ta–O and Fe–O"}, {"frequency_cm-1": 846, "symmetry": "E (⊥ c)", "relative_intensity": 93, "raman_active": true, "kinetic_energy": "O 62%, Si 37%", "motion": "stretches Si–O antisymmetrically"}, {"frequency_cm-1": 874, "symmetry": "A2 (∥ c)", "relative_intensity": 3, "raman_active": false, "kinetic_energy": "O 98%", "motion": "stretches Si–O symmetrically"}, {"frequency_cm-1": 879, "symmetry": "A1", "relative_intensity": null, "raman_active": true, "kinetic_energy": "O 98%", "motion": "stretches Si–O symmetrically"}, {"frequency_cm-1": 904, "symmetry": "E (⊥ c)", "relative_intensity": 46, "raman_active": true, "kinetic_energy": "O 65%, Si 34%", "motion": "stretches Si–O antisymmetrically"}, {"frequency_cm-1": 980, "symmetry": "A2 (∥ c)", "relative_intensity": 36, "raman_active": false, "kinetic_energy": "O 55%, Si 45%", "motion": "stretches Si–O antisymmetrically"}, {"frequency_cm-1": 987, "symmetry": "A1", "relative_intensity": null, "raman_active": true, "kinetic_energy": "O 56%, Si 44%", "motion": "stretches Si–O antisymmetrically"}]}, "structure": {"cell": {"a": 8.33, "c": 5.141}, "sites": [["Sr", "3e", 0.43, 0, 0], ["Fe", "3f", 0.751, 0, 0.5], ["Ta", "1a", 0, 0, 0], ["Si", "2d", "1/3", "2/3", 0.4606], ["O", "2d", "1/3", "2/3", 0.7718], ["O", "6g", 0.0859, 0.2191, 0.77], ["O", "6g", 0.1671, 0.6922, 0.3288]], "relaxed_in": "r²SCAN+U (U = 2.5 eV on Fe)", "starting_structure": "a calculated one from the Materials Cloud three-dimensional crystals database, as copied in the data set Massive Atomic Diversity"}, "ground_state": {"method": "r²SCAN+U", "program": "dft", "energy_above_hull_meV_per_atom": 10, "magnetic_order": "ferrimagnetic", "kind_of_order_is_decided_in_this_method": false}, "notes_on_the_results": {"notes": ["The field's k-mesh was a little too coarse. So HSE06's response is corrected by half of the change that PBEsol+U shows from that mesh to a converged one, since HSE06's electronic permittivity changed by about that share in our tests. Uncorrected, the mean electronic permittivity is 3.47. In our tests HSE06's electronic permittivity was 5% below the measured one in MnO, and 7 to 25% below PBEsol+U's in four oxides.", "The second strongest line, at 846 cm⁻¹, is 93% as strong as the strongest, so a small error could make them change places.", "The Born charges, as means over directions and each element's atoms, are 2.59 for Sr, 3.13 for Fe, 6.25 for Ta, 3.37 for Si and −2.15 for O.", "The remaining notes are on the crystal's structure and ground state.", "The magnetic order is undecided, since most of the net moment is that of Fe spins, alone or in chains or layers, on which the other spins' couplings largely cancel, and no order was obtained that differs only in that these alternate.", "A non-collinear magnetic order, of which none was calculated, is likely to be lower.", "In its magnetic order, a distortion shifts atoms by up to 0.01 Å, which is averaged out in the structure that is given."]}, "run_times": {"this_property": ["r²SCAN+U finite-difference Γ-point phonons with their ground state (23 atoms, 32 k-points, spin-polarised): 26 min on 16 vCPUs (AMD EPYC).", "r²SCAN+U single point with Berry-phase polarisation, 70 runs (23 atoms, 45 k-points, spin-polarised): 66 s to 1.9 min each on 16 vCPUs (AMD EPYC), summing to 1.7 h.", "HSE06 single point (23 atoms, 9 k-points, spin-polarised): 34 s on 16 vCPUs (AMD EPYC).", "HSE06 DFPT permittivity and Born charges with their ground state (23 atoms, 9 k-points, spin-polarised): 9.7 min on 16 vCPUs (AMD EPYC).", "PBEsol+U single point (23 atoms, 32 k-points, spin-polarised): 28 s on 4 vCPUs (AMD EPYC).", "PBEsol+U single point (23 atoms, 120 k-points, spin-polarised): 24 s on 16 vCPUs (AMD EPYC).", "PBEsol+U single point with band energies, 2 runs (23 atoms, 120 k-points, spin-polarised): 30 s (bands at 33 k-points) and 52 s (bands at 90 k-points) on 16 vCPUs (AMD EPYC).", "PBEsol+U DFPT permittivity and Born charges with their ground state (23 atoms, 9 k-points, spin-polarised): 43 s on 16 vCPUs (AMD EPYC).", "PBEsol+U DFPT permittivity and Born charges with their ground state (23 atoms, 48 k-points, 360-point k-mesh for the field's response in a reduced basis, spin-polarised): 9.2 min on 32 vCPUs (AMD EPYC).", "Together these used 42 vCPU-hours."]}}